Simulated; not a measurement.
{"formula": "Lu(ClO4)3·3H2O", "space_group": "P-1", "property": "orbital make-up of the electronic states", "method": {"name": "r²SCAN+rVV10, with Löwdin's projections of the states", "program": "our DFT code", "known_error": "In our tests on 61 crystals, our DFT code and VASP agreed within 0.05 eV on a centre and 1 point on a share nine times in ten, but another choice of orbitals often changes a share by 10 to 60% of itself, and typically moves a centre by 0.1 eV, or by 0.3 for an early metal's d and 0.7 for a metal's p."}, "notes": ["Our DFT code projects the states on free atoms' orbitals, made orthogonal by Löwdin's method, and our own script averages over energy, so counts and shares are approximate.", "A shell's centre is the mean energy of the middle 80% of its filled states, over all its element's atoms, and its marks are the means around their 10% and 90% points. Its count includes its share of the bonds, so a formally empty shell has one too.", "What a shell has below the lowest energy that is counted, as in the 2s bands of N, O and F, is left out, so its count can be short.", "Energies are from the valence-band top, and states are counted down to −12 eV. A shell may have gaps between its marks, so its centre is a mean and needn't be a level. Weight in a distant band can pull a mark far out, and the centre too.", "The shares of the highest filled and the lowest empty state are means over any states that are degenerate with them. Those within 0.3 eV can differ, since a flatter band nearby can outweigh that state.", "The rest of the states lies in shells that aren't named, such as most elements' outer s, or in no orbital, as between the atoms. At the lowest empty state it is so large that the named shells are a poor description. Most metals' empty p shells aren't projected on, so their neighbours' counts and shares take in part of that weight.", "The d shell of Lu is wide enough to take in part of the neighbours' states, so its weight in the filled states can be too high.", "r²SCAN puts Lu's filled 4f levels too high, so their centre is too shallow.", "These states are calculated without spin–orbit coupling, which would split Lu 4f.", "The remaining notes are on the crystal's structure and ground state.", "The gap in r²SCAN+rVV10 is typically 20 to 30% too narrow, by our tests."], "values": {"filled_shells": {"Lu 5d": {"electrons_per_atom": 1.2, "centre_eV": -4.41, "lower_mark_eV": -9.3, "upper_mark_eV": -1.1}, "Lu 4f": {"electrons_per_atom": 14.0, "centre_eV": -1.93, "lower_mark_eV": -2.2, "upper_mark_eV": -1.7}, "H 1s": {"electrons_per_atom": 0.3, "centre_eV": -6.81, "lower_mark_eV": -8.3, "upper_mark_eV": -4.2}, "Cl 3p": {"electrons_per_atom": 1.4, "centre_eV": -7.3, "lower_mark_eV": -8.1, "upper_mark_eV": -5.0}, "O 2p": {"electrons_per_atom": 4.7, "centre_eV": -2.96, "lower_mark_eV": -7.5, "upper_mark_eV": -0.3}}, "shares_within_0.3_eV_of_the_valence_band_top_percent": {"O 2p": 98, "the rest": 1}, "shares_within_0.3_eV_of_the_conduction_band_bottom_percent": {"Lu 5d": 27, "O 2p": 20, "H 1s": 10, "Cl 3p": 5, "the rest": 39}, "shares_of_the_highest_filled_state_percent": {"O 2p": 99, "the rest": 1}, "shares_of_the_lowest_empty_state_percent": {"O 2p": 18, "H 1s": 17, "Lu 5d": 4, "the rest": 61}}, "structure": {"cell": {"a": 7.348, "b": 8.25, "c": 10.312, "alpha": 80.01, "beta": 79.74, "gamma": 64.03}, "sites": [["Lu", "2i", 0.2025, 0.4955, 0.2443], ["H", "2i", 0.0575, 0.7767, 0.0199], ["H", "2i", 0.1319, 0.2401, 0.8935], ["H", "2i", 0.1179, 0.6918, 0.4787], ["H", "2i", 0.2358, 0.768, 0.3624], ["H", "2i", 0.3897, 0.7901, 0.8036], ["H", "2i", 0.4241, 0.7672, 0.6517], ["Cl", "2i", 0.0467, 0.1451, 0.2589], ["Cl", "2i", 0.277, 0.2742, 0.5724], ["Cl", "2i", 0.4947, 0.2779, 0.9461], ["O", "2i", 0.0142, 0.7213, 0.1034], ["O", "2i", 0.0287, 0.9069, 0.8389], ["O", "2i", 0.0933, 0.3, 0.1946], ["O", "2i", 0.1082, 0.7976, 0.6304], ["O", "2i", 0.1482, 0.404, 0.6679], ["O", "2i", 0.1733, 0.3315, 0.4512], ["O", "2i", 0.1828, 0.6761, 0.3882], ["O", "2i", 0.2312, 0.0016, 0.301], ["O", "2i", 0.2952, 0.0973, 0.6236], ["O", "2i", 0.3464, 0.4259, 0.0212], ["O", "2i", 0.3408, 0.8387, 0.9775], ["O", "2i", 0.3973, 0.1791, 0.9093], ["O", "2i", 0.4255, 0.6407, 0.1738], ["O", "2i", 0.4685, 0.2863, 0.5417], ["O", "2i", 0.488, 0.7259, 0.7329]], "relaxed_in": "r²SCAN+rVV10", "starting_structure": "a calculated one from the Materials Project"}, "ground_state": {"method": "r²SCAN+rVV10", "program": "our DFT code", "energy_above_hull_meV_per_atom": 58, "magnetic_order": "none"}, "run_times": {"this_property": ["Our DFT code, r²SCAN+rVV10 single point with density of states (50 atoms, 48 k-points, 432-point k-mesh for the density of states): 2.8 min on 16 vCPUs (AMD EPYC)."]}}